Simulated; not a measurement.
{"formula": "La2Ag3AuSn4", "space_group": "P-4m2", "property": "relaxed structure and formation energy", "method": {"name": "r²SCAN", "program": "dft", "known_error": "On alloys and other crystals with few anions or none in our tests, it missed measured formation enthalpies by 0.05 eV per atom and volumes by 1.5% on average. Its competing phases and elements may have used any of our builds. Put on one zero, their energies agreed within 0.13 meV per atom in nine of ten, but about one magnetic run in fifty ended in another state."}, "notes": ["A learned potential took the relaxation's first steps, and DFT finished it. No distortion of lower symmetry was looked for, except any that an order of spins or orbitals brings, so the crystal may be unstable against one.", "The values with spin–orbit coupling rest on a further run, with no atom moved. All the others leave it out.", "The hull is built from a list of measured and predicted phases of these elements, in the same method. Most of those were relaxed by a learned potential and then loosely by DFT, which in a few left the potential's cell as it was.", "In our tests the cohesive energies of 22 transition metals missed by 0.4 eV per atom on average, and a compound carries its elements' errors in proportion.", "The states at the Fermi level are averaged over about 0.1 eV.", "A label such as Ag1 counts that element's sites, in the structure's order.", "The formation energy is relative to double hcp La, fcc Ag, fcc Au and grey Sn.", "Our list of phases has no other structure of this formula, so none was compared.", "r²SCAN puts grey tin, the reference for Sn, about 0.1 eV per atom too far below white tin, the metal (against the real difference in Mehl et al., arXiv:2010.07168). So a metal's formation energy can be about 0.1 eV too high for each Sn atom, as our fit to measured intermetallics also finds, with a wide scatter. That changes its energy above the hull only where elemental Sn is a competing phase."], "structure": {"cell": {"a": 4.62, "c": 11.521}, "sites": [["La", "2g", 0, 0.5, 0.2365], ["Ag", "1a", 0, 0, 0], ["Ag", "2g", 0, 0.5, 0.6389], ["Au", "1b", 0.5, 0.5, 0], ["Sn", "1c", 0.5, 0.5, 0.5], ["Sn", "1d", 0, 0, 0.5], ["Sn", "2g", 0, 0.5, 0.8687]], "relaxed_in": "r²SCAN", "before_relaxation": {"source": "a calculated one from the Alexandria database", "space_group": "P-4m2", "cell": {"a": 4.654, "c": 11.562}, "sites": [["La", "2g", 0, 0.5, 0.2356], ["Ag", "1a", 0, 0, 0], ["Ag", "2g", 0, 0.5, 0.6392], ["Au", "1b", 0.5, 0.5, 0], ["Sn", "1c", 0.5, 0.5, 0.5], ["Sn", "1d", 0, 0, 0.5], ["Sn", "2g", 0, 0.5, 0.8687]]}}, "values": {"formation_energy_eV_per_atom": -0.496, "energy_above_hull_meV_per_atom": 30, "cohesive_energy_eV_per_atom": 3.79, "band_gap_eV": 0.0, "states_at_fermi_level_per_eV_per_atom": 0.42, "unenhanced_sommerfeld_coefficient_mJ_per_K2_per_mol_of_atoms": 0.99, "density_g_per_cm3": 8.6, "volume_Å3_per_atom": 24.6, "magnetic_order": "none", "formation_energy_with_spin_orbit_eV_per_atom": -0.499, "band_gap_with_spin_orbit_eV": 0.0, "states_at_fermi_level_with_spin_orbit_per_eV_per_atom": 0.42, "dimensions_of_bonding": 3, "is_polar": false, "nearest_neighbours_Å": {"Ag–Sn": 2.65, "Au–Sn": 2.76, "La–Sn": 3.48}, "neighbours": {"La": "8 Sn (4 at 3.48 and 4 at 3.81 Å), 6 Ag at 3.57 Å and 2 Au at 3.57 Å [1 more Sn at 4.24 Å]", "Ag1": "4 Sn at 2.76 Å, 4 Au at 3.27 Å and 4 La at 3.57 Å", "Ag2": "5 Sn (1 at 2.65 and 4 at 2.81 Å) and 4 La at 3.57 Å", "Au": "4 Sn at 2.76 Å, 4 Ag at 3.27 Å and 4 La at 3.57 Å", "Sn1 and Sn2": "4 Ag at 2.81 Å, 4 Sn at 3.27 Å and 4 La at 3.81 Å [distorted cuboctahedron]", "Sn3": "3 Ag (1 at 2.65 and 2 at 2.76 Å), 2 Au at 2.76 Å and 4 La at 3.48 Å"}, "lowest_mixture_of_other_formulas": [{"formula": "La3Ag4Sn4", "space_group": "Immm", "share_of_atoms": 0.367, "formation_energy_eV_per_atom": -0.645, "structure_is_from": "the Materials Project"}, {"formula": "La2Au3Sn6", "space_group": "Cmcm", "share_of_atoms": 0.367, "formation_energy_eV_per_atom": -0.574, "structure_is_by_analogy": true}, {"formula": "LaAg2Sn2", "space_group": "I4/mmm", "share_of_atoms": 0.167, "formation_energy_eV_per_atom": -0.475, "structure_is_by_analogy": true}, {"formula": "Ag", "share_of_atoms": 0.1}], "energy_above_that_mixture_meV_per_atom": 30}, "notes_on_the_results": {"notes": ["No lower state came from starting with parallel or opposed spins."]}, "run_times": {"relaxation_and_ground_state": ["The learned potential PET-MAD, first guess at the structure, which DFT may not use (10 atoms): 12 s on 4 vCPUs (AMD EPYC).", "r²SCAN single point, 9 runs: from 12 s (10 atoms, 128 k-points, light settings) to 56 s (20 atoms, 64 k-points, spin-polarised, light settings) on 4 vCPUs (AMD EPYC), summing to 4.4 min.", "r²SCAN single point, 2 runs (20 atoms, 64 k-points, spin-polarised, light settings): 24 to 25 s each on 16 vCPUs (AMD EPYC).", "r²SCAN relaxation, 2 runs (10 atoms): 17 s (192 k-points, 6 steps) and 23 s (384 k-points, 5 steps) on 16 vCPUs (AMD EPYC).", "r²SCAN single point with band energies (10 atoms, 196 k-points, bands at 101 k-points): 14 s on 16 vCPUs (AMD EPYC).", "r²SCAN single point with density of states (10 atoms, 147 k-points, 1,176-point k-mesh for the density of states): 15 s on 16 vCPUs (AMD EPYC).", "r²SCAN+SOC single point with density of states (10 atoms, 147 k-points, 1,176-point k-mesh for the density of states): 48 s on 16 vCPUs (AMD EPYC).", "Together these used 63 vCPU-minutes."]}}